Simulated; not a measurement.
{"formula": "KNaHgTe2", "space_group": "I-4m2", "property": "Bader charges", "method": {"name": "r²SCAN+rVV10, with Bader's analysis of the density", "program": "our DFT code", "known_error": "In our tests on over 100 crystals, our DFT code's and VASP's mean charges of an element differed by 0.01 e in the median, and by about 0.3 e at most, in perchlorates, where our DFT code's match a calculation with all the electrons."}, "notes": ["A Bader charge is not an oxidation state: in a salt it's usually smaller, and in an alloy it also counts how the atoms share the space.", "Our own script averages the atoms' charges, and gives any maximum of the density on a bond between two like atoms of a non-metal or metalloid to those atoms.", "The values leave out spin–orbit coupling.", "The remaining notes are on the crystal's structure and ground state.", "The ground state's two gaps alone don't show whether spin–orbit coupling has inverted the bands.", "Without spin–orbit coupling, a narrow gap in r²SCAN+rVV10 of a compound of Sb, Te, Hg or Tl can be too wide as well as too narrow.", "With spin–orbit coupling a gap in r²SCAN+rVV10 is usually too narrow, unless the bands are inverted, so it needn't be nearer the real one than the gap without."], "caution": "The crystal's structure or ground state is in some doubt; see the notes after the results.", "values": {"mean_charges_e": {"K": 0.83, "Na": 0.82, "Hg": 0.0, "Te": -0.83}, "mean_basin_volumes_Å3": {"K": 24.6, "Na": 9.1, "Hg": 31.0, "Te": 49.1}}, "structure": {"cell": {"a": 4.639, "c": 15.137}, "sites": [["K", "2a", 0, 0, 0], ["Na", "2c", 0, 0.5, 0.25], ["Hg", "2d", 0, 0.5, 0.75], ["Te", "4e", 0, 0, 0.3712]], "relaxed_in": "r²SCAN+rVV10", "starting_structure": "a calculated one from the Alexandria database"}, "ground_state": {"method": "r²SCAN+rVV10", "program": "our DFT code", "energy_above_hull_meV_per_atom": 21, "magnetic_order": "none"}, "notes_on_the_results": {"notes": ["The remaining notes are on the crystal's structure and ground state.", "The crystal lies 21 meV per atom above another structure of this formula, one from our own calculations in space group Cm."]}, "run_times": {"this_property": ["Our DFT code, r²SCAN+rVV10 single point with Bader charges (5 atoms, 243 k-points): 22 s on 4 vCPUs (Intel Xeon)."]}}